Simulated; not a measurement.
{"material": "amorphous SiO₂/largely crystalline HfO₂ with an oxide layer of 50% La and 50% Lu, at 3.6×10¹⁴ cations/cm²", "family": "thinner and thicker dipole layers between amorphous silica and largely crystalline hafnia", "design": {"dopant": "Lu", "codopant": "La", "share": 50, "cations": 4}, "added_cations_1e14_per_cm2": {"La": 1.81, "Lu": 1.81}, "method": "Learned potentials made this structure. NEP89 quenched the two films, and PET-MAD relaxed them, and then, with every mass set to 25 u, melted the middle of the stack at 5000 K, held it at 3200 K for 4.5 ps, cooled it to 1400 K in 9 ps and then to 100 K, and relaxed it. r²SCAN at 500 eV (PAW, Γ point, dipole correction) then relaxed it for up to 12 steps, towards 0.12 eV/Å. Atoms tagged 0 stayed where the potentials put them, and those tagged 2 moved as one body. The undoped stacks' and crystalline oxides' values were calculated beforehand in the DFT code, with the same PAW files. A threshold shift is the vacuum step of a blank, which is the same stack with a layer of HfO₂, less this stack's. The blank's layer has as many cations as this one. What HSE06 adds to the blank is taken from a blank with eight. No cell was tested for whether bonds still join the silica to the hafnia.", "check_against_measurements": "At this dose the method failed its check. With La, Al and Y, mean shifts from the blank were 0.165 V off, where predicting no shift gives 0.166, though the three came out in the measured order. From the stack with no layer, which wasn't the check's zero, they were 0.05 V off. The measured values were interpolated or scaled from other doses, and the other elements and quantities are unchecked at this one. Measured with La alone, in other stacks: −55 mV for each 10¹⁴/cm² (Suarez-Segovia et al., IEEE Electron Device Letters), and −0.35 V from a cap of unknown dose (Sato et al., VLSI Symposium 2008). No measured shift was compared for Lu.", "limits": "There is no silicon channel, gate metal or fixed charge, and the layer was put at the interface by hand. The potentials have no explicit long-range electrostatics. PET-MAD's energies favour large dipoles more than r²SCAN's do, so it probably exaggerates differences between layers. The slab's free faces can set its gap. The melt's height is fixed by an assumed volume for each oxide, which the added thickness mostly repeats.", "note": "This is one small glass. Its step scatters from glass to glass by 0.6 to 1.2 V, depending on the layer, so only the mean of many is a prediction. A state's shares are as the DFT code divides it among the atoms, and another division would give other shares.", "zero_of_the_shifts": "The blank only adds HfO₂ to HfO₂, which should shift nothing, yet its vacuum step lies 0.21 ± 0.05 V from that of the stack with no layer, for an unknown cause. So the zero of these shifts is unsure by about that much, and those from the blank were mostly more negative than the measured ones.", "threshold_shift_of_all_cells_V": {"mean": -0.319, "standard_error": 0.07, "cells": 128, "mean_from_the_stack_with_no_layer": -0.106}, "r2SCAN": {"vacuum_step_hafnia_less_silica_eV": -1.685, "slab_gap_eV": 3.444, "highest_filled_state_shares": {"O": 0.95, "Si": 0.04, "Hf": 0.0, "La": 0.0, "Lu": 0.0}, "lowest_empty_state_shares": {"O": 0.34, "Si": 0.0, "Hf": 0.51, "La": 0.15, "Lu": 0.0}, "threshold_shift_V": 0.462, "largest_force_left_eV_per_angstrom": 0.064, "dopants": {"La": {"effective_coordination_number": 5.6, "oxygen_bond_angstrom": 2.478, "share_of_its_oxygens_on_Si": 0.69, "share_of_its_oxygens_on_Hf": 0.38}, "Lu": {"effective_coordination_number": 4.97, "oxygen_bond_angstrom": 2.185, "share_of_its_oxygens_on_Si": 0.7, "share_of_its_oxygens_on_Hf": 0.3}}, "Si_O_Si_bridges": 42, "oxygens_on_one_Si": 13, "O_O_bonds": 0}, "structure_from_the_learned_potentials": {"cell_angstrom": [10.5, 10.5, 28.0], "elements": "O O Si O Si O Si O O O O Si O Si O O Si O O O O O O Si O O O O Si O O O Si Si Si O O Si O O Si O Si O O Si Si O O Si O Si Si O Si Si O O O O O O O O O O O Si O O Si Si Hf O O Hf O Hf Hf O O O O O O Hf O Hf O O O O O Hf Hf O Hf Hf O O Hf Hf O O Hf Hf Hf O O Hf O Hf O O O O O O Hf Hf O O O Hf O Hf O O O O O O O O O O O O Hf O O O Hf Hf O La O Lu Lu O O O La O", "tags": "1110001100010010101011111100111101111010010011000101000010111001101101012222221122122222112122221221112112112121112222121212112111211111211211211111111111", "positions_angstrom": [[9.083, 4.489, 9.717], [3.435, 5.265, 10.532], [0.767, 6.669, 11.179], [10.055, 2.446, 9.101], [4.059, 4.326, 6.151], [10.076, 6.903, 7.942], [2.944, 5.238, 12.122], [6.451, 4.91, 13.554], [9.13, 8.247, 6.064], [6.52, 6.773, 7.905], [8.006, 0.011, 5.996], [4.545, 9.445, 10.629], [5.602, 4.932, 6.085], [1.937, 6.441, 5.843], [1.25, 7.516, 9.871], [5.473, 0.71, 6.733], [3.299, 6.326, 14.956], [7.048, 4.171, 8.137], [8.023, 6.509, 12.455], [9.766, 10.467, 7.849], [9.225, 0.229, 10.265], [5.419, 8.272, 9.893], [7.435, 2.462, 10.412], [3.706, 1.508, 9.533], [4.182, 3.034, 9.623], [10.162, 7.771, 11.736], [3.003, 5.303, 5.305], [2.064, 6.485, 7.468], [9.77, 2.761, 12.831], [2.916, 7.92, 17.668], [1.569, 3.86, 9.28], [2.581, 3.649, 12.395], [3.913, 1.186, 6.577], [8.478, 7.838, 11.628], [7.575, 3.904, 9.691], [5.356, 9.821, 12.025], [2.013, 6.595, 12.192], [9.46, 9.825, 6.359], [6.805, 4.865, 10.81], [7.665, 1.368, 8.19], [1.809, 9.397, 6.1], [7.991, 7.761, 10.051], [6.841, 5.403, 7.082], [6.835, 9.361, 8.109], [8.123, 9.216, 12.338], [0.045, 3.745, 10.058], [6.793, 7.977, 8.964], [0.389, 10.054, 5.575], [3.007, 0.001, 5.868], [5.115, 0.331, 13.311], [3.948, 2.685, 5.858], [3.138, 4.251, 9.224], [1.074, 7.456, 8.303], [0.328, 6.162, 5.538], [9.141, 1.09, 8.865], [9.542, 6.713, 6.416], [4.463, 10.043, 14.556], [3.537, 4.511, 7.631], [2.563, 1.456, 10.769], [2.607, 10.408, 16.816], [0.395, 5.168, 10.986], [3.166, 1.264, 8.023], [1.465, 8.93, 7.663], [1.786, 1.09, 13.228], [2.978, 9.31, 10.892], [2.218, 7.992, 5.338], [0.352, 9.666, 14.801], [7.425, 4.947, 12.3], [8.254, 5.712, 6.302], [4.831, 0.383, 9.818], [6.946, 0.243, 7.239], [2.778, 2.051, 12.335], [9.843, 8.831, 22.258], [2.84, 2.334, 20.689], [8.088, 4.738, 22.685], [8.092, 0.924, 21.17], [9.838, 2.336, 20.686], [4.59, 0.924, 21.173], [0.595, 4.282, 15.616], [8.227, 0.809, 19.054], [2.84, 7.582, 20.673], [1.091, 9.976, 22.69], [4.644, 6.318, 19.005], [8.094, 9.98, 22.691], [9.842, 5.055, 20.87], [6.342, 8.833, 22.262], [6.34, 10.309, 20.88], [1.093, 6.17, 21.153], [3.653, 5.542, 13.588], [4.378, 0.749, 18.847], [4.588, 9.98, 22.695], [9.164, 1.254, 12.954], [9.846, 7.582, 20.67], [2.842, 3.587, 22.271], [6.341, 3.591, 22.266], [8.089, 2.294, 22.642], [2.888, 2.123, 18.165], [9.84, 3.588, 22.268], [9.843, 10.309, 20.874], [6.894, 0.515, 16.512], [3.942, 8.818, 16.013], [2.787, 5.86, 18.235], [4.593, 2.292, 22.646], [9.004, 4.811, 15.639], [6.365, 7.211, 18.422], [1.092, 0.923, 21.168], [9.706, 2.022, 18.339], [8.689, 7.91, 14.849], [1.091, 7.534, 22.628], [0.145, 7.634, 15.148], [1.092, 4.732, 22.686], [9.705, 7.953, 18.671], [1.238, 1.288, 18.961], [0.17, 2.848, 14.26], [6.341, 5.056, 20.865], [8.094, 7.54, 22.624], [6.337, 2.335, 20.686], [2.843, 5.052, 20.872], [2.519, 9.531, 18.694], [8.092, 6.173, 21.151], [2.433, 7.756, 14.965], [4.593, 4.736, 22.687], [8.257, 6.345, 19.073], [2.841, 8.831, 22.261], [1.062, 6.284, 19.079], [8.739, 4.948, 17.602], [1.087, 2.289, 22.643], [2.058, 2.509, 16.284], [10.142, 7.026, 16.981], [8.67, 3.935, 12.69], [6.343, 7.585, 20.672], [10.038, 1.183, 16.506], [5.382, 8.839, 17.585], [0.652, 9.259, 18.744], [6.959, 6.002, 16.97], [8.146, 3.249, 18.194], [4.595, 7.539, 22.624], [6.61, 0.836, 13.571], [6.54, 0.002, 18.248], [2.841, 10.307, 20.877], [3.282, 3.948, 18.382], [7.837, 8.785, 18.374], [4.592, 6.171, 21.151], [1.154, 0.966, 15.311], [0.07, 3.924, 17.58], [8.327, 10.31, 14.821], [0.576, 5.858, 14.438], [7.54, 0.719, 11.551], [7.404, 6.153, 14.899], [4.712, 6.973, 15.517], [4.265, 1.63, 12.809], [0.157, 2.758, 11.473], [0.835, 10.207, 11.311], [2.546, 5.417, 16.151]]}, "structure_after_r2SCAN": {"cell_angstrom": [10.5, 10.5, 28.0], "elements": "O O Si O Si O Si O O O O Si O Si O O Si O O O O O O Si O O O O Si O O O Si Si Si O O Si O O Si O Si O O Si Si O O Si O Si Si O Si Si O O O O O O O O O O O Si O O Si Si Hf O O Hf O Hf Hf O O O O O O Hf O Hf O O O O O Hf Hf O Hf Hf O O Hf Hf O O Hf Hf Hf O O Hf O Hf O O O O O O Hf Hf O O O Hf O Hf O O O O O O O O O O O O Hf O O O Hf Hf O La O Lu Lu O O O La O", "tags": "1110001100010010101011111100111101111010010011000101000010111001101101012222221122122222112122221221112112112121112222121212112111211111211211211111111111", "positions_angstrom": [[9.11, 4.535, 9.626], [3.47, 5.355, 10.422], [0.717, 6.728, 11.161], [10.055, 2.446, 9.101], [4.059, 4.326, 6.151], [10.076, 6.903, 7.942], [2.965, 5.357, 11.992], [6.405, 4.906, 13.488], [9.13, 8.247, 6.064], [6.52, 6.773, 7.905], [8.006, 0.011, 5.996], [4.545, 9.486, 10.609], [5.602, 4.932, 6.085], [1.937, 6.441, 5.843], [1.131, 7.634, 9.872], [5.473, 0.71, 6.733], [3.315, 6.536, 14.723], [7.048, 4.171, 8.137], [7.908, 6.576, 12.414], [9.766, 10.467, 7.849], [9.238, 0.235, 10.257], [5.443, 8.301, 9.92], [7.475, 2.521, 10.375], [3.714, 1.538, 9.515], [4.184, 3.064, 9.623], [10.113, 7.785, 11.824], [3.003, 5.303, 5.305], [2.064, 6.485, 7.468], [9.738, 2.84, 12.723], [2.883, 8.182, 17.448], [1.575, 3.895, 9.249], [2.556, 3.789, 12.293], [3.913, 1.186, 6.577], [8.435, 7.89, 11.602], [7.604, 3.954, 9.661], [5.291, 9.893, 12.026], [2.039, 6.707, 12.066], [9.46, 9.825, 6.359], [6.802, 4.923, 10.738], [7.665, 1.368, 8.19], [1.809, 9.397, 6.1], [8.023, 7.767, 10.014], [6.841, 5.403, 7.082], [6.835, 9.361, 8.109], [8.033, 9.271, 12.257], [0.054, 3.783, 10.0], [6.793, 7.977, 8.964], [0.389, 10.054, 5.575], [3.007, 0.001, 5.868], [5.086, 0.54, 13.197], [3.948, 2.685, 5.858], [3.143, 4.276, 9.196], [1.074, 7.456, 8.303], [0.328, 6.162, 5.538], [9.141, 1.09, 8.865], [9.542, 6.713, 6.416], [4.39, 10.368, 14.471], [3.537, 4.511, 7.631], [2.528, 1.514, 10.697], [2.528, 10.624, 16.569], [0.387, 5.23, 10.931], [3.166, 1.264, 8.023], [1.465, 8.93, 7.663], [1.808, 1.244, 13.146], [2.972, 9.357, 10.831], [2.218, 7.992, 5.338], [0.32, 9.827, 14.527], [7.379, 4.981, 12.242], [8.254, 5.712, 6.302], [4.853, 0.426, 9.809], [6.946, 0.243, 7.239], [2.757, 2.195, 12.217], [9.812, 9.166, 21.972], [2.808, 2.669, 20.404], [8.057, 5.073, 22.399], [8.06, 1.259, 20.884], [9.806, 2.671, 20.401], [4.559, 1.259, 20.887], [0.576, 4.486, 15.38], [8.18, 1.102, 18.793], [2.808, 7.917, 20.387], [1.06, 10.311, 22.404], [4.616, 6.623, 18.74], [8.063, 10.315, 22.405], [9.81, 5.389, 20.584], [6.31, 9.168, 21.976], [6.308, 10.644, 20.595], [1.062, 6.504, 20.867], [3.73, 5.699, 13.407], [4.337, 1.011, 18.586], [4.556, 10.314, 22.41], [9.14, 1.337, 12.844], [9.815, 7.917, 20.384], [2.81, 3.922, 21.985], [6.309, 3.925, 21.98], [8.058, 2.629, 22.356], [2.864, 2.421, 17.907], [9.808, 3.923, 21.983], [9.811, 10.643, 20.589], [6.824, 0.85, 16.297], [3.875, 9.03, 15.796], [2.758, 6.131, 17.988], [4.561, 2.627, 22.36], [8.986, 5.129, 15.4], [6.345, 7.5, 18.164], [1.06, 1.258, 20.883], [9.668, 2.296, 18.082], [8.59, 8.097, 14.686], [1.06, 7.868, 22.343], [0.05, 7.802, 14.809], [1.06, 5.067, 22.401], [9.695, 8.248, 18.367], [1.203, 1.594, 18.702], [0.111, 2.987, 14.136], [6.31, 5.39, 20.579], [8.063, 7.875, 22.338], [6.305, 2.67, 20.4], [2.812, 5.387, 20.587], [2.5, 9.803, 18.476], [8.06, 6.508, 20.865], [2.438, 7.953, 14.703], [4.561, 5.071, 22.401], [8.261, 6.666, 18.797], [2.81, 9.166, 21.975], [1.017, 6.57, 18.805], [8.725, 5.223, 17.349], [1.056, 2.624, 22.357], [2.019, 2.744, 16.053], [10.206, 7.336, 16.698], [8.66, 4.02, 12.566], [6.312, 7.92, 20.386], [9.987, 1.333, 16.312], [5.35, 9.101, 17.323], [0.641, 9.547, 18.547], [6.896, 6.215, 16.786], [8.118, 3.535, 17.937], [4.563, 7.874, 22.338], [6.589, 1.016, 13.429], [6.486, 0.284, 18.002], [2.81, 10.642, 20.591], [3.288, 4.23, 18.127], [7.833, 9.081, 18.026], [4.56, 6.506, 20.866], [1.143, 1.115, 15.167], [0.044, 4.169, 17.346], [8.291, 10.501, 14.713], [0.614, 6.016, 14.178], [7.488, 0.749, 11.442], [7.193, 6.394, 14.704], [4.743, 7.214, 15.251], [4.275, 1.822, 12.62], [0.187, 2.83, 11.418], [0.85, 10.251, 11.314], [2.567, 5.661, 15.932]]}, "run_times": ["melt and quench of 2 cells with the learned potential PET-MAD, 64 runs (154 atoms): 2,233 to 4,545 s each on 4 vCPUs (AMD EPYC, Intel Xeon).", "r²SCAN relaxation, 128 runs (154 atoms): 103 to 852 s each on 16 vCPUs (AMD EPYC, Intel Xeon).", "HSE06 single point, 4 runs (154 atoms): 422 to 694 s each on 16 vCPUs (AMD EPYC)."]}